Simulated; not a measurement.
{"step": "Ti(C6H6)* → Ti(cyclo[CCHCHCHCHCH])* + H*", "abbreviations": {"C6H6": "benzene, C6H6"}, "face": "C54-TiSi₂(131)", "about": "Part of a network of reactions for the thermal atomic layer deposition of TiSi2 on itself. The slab was cut from the crystal at rev-vdW-DF2's lattice (a = 4.805, b = 8.267, c = 8.541 Å), and is 7.5 Å thick, with its lowest 50% of atoms held and Si and Ti outermost. In rev-vdW-DF2 its surface energy is 10% above that of the lowest face that was tried, (111), at chemical potentials midway between those of the film's equilibria with its two neighbouring solids. In rev-vdW-DF2's tests of this slab with Cl, CO and an adatom, a finer k-mesh than the energies' moved an energy of adsorption by up to 0.01 eV (0.8%), a wider cell (where the site was the same) by 0.008 eV (0.5%), and more held layers by 0.01 eV (0.7%), where the percentages are of those energies' mean size. By rev-vdW-DF2's static energies this ending would take up more Si even at the film's Si-poor limit, so a lone fragment here binds to a face that would probably be partly covered. The film is taken to be this form of the crystal, though it may grow in another, or be amorphous.", "method": "Plane-wave PAW DFT in our DFT code. rev-vdW-DF2 made the structures and vibrations, from starts that learned potentials proposed, and r²SCAN+rVV10, optB88-vdW and RPBE are single points on those structures. optB88-vdW is close kin to rev-vdW-DF2, so their agreement shows little, and RPBE has no dispersion, so it binds large fragments too weakly. A star marks what is adsorbed. Each fragment is alone in its cell on a clean face, where a film that grows is crowded and rough. Energies are electronic, with no zero-point energy unless they say so. The slab is Ti24Si48, with its lowest 36 atoms held, in a cell of 1.11 nm² by 25 Å, with a dipole correction. Its k-mesh is 2×2 shifted for structures and 3×3 shifted for energies, which are extrapolated from a Gaussian smearing of 0.2 eV. Each energy had a search for lower electronic states. rev-vdW-DF2's also tested for a magnet, and the other methods have spin only where it found one. Wavenumbers are with the slab held still, so by the reduced mass the stretch of a bond to one of its atoms is too low, by up to about half where that atom is much the lighter. Reactants and products are each at their lowest found, and apart, from runs that aren't among those timed here. Atoms count as bonded within 1.22 times the sum of their covalent radii plus 0.1 Å, and hollows of different stacking aren't told apart.", "search": "The learned potential PET-MAD began 18 scans and 40 guesses with the bonds half made, and refined the lowest, which it also tried at 24 other places. Another learned potential climbed from 32 copies of the lowest tops. DFT tried 3 of the lowest paths, and a lower one may exist. Moves between sites and conformers are taken to be faster than the step. One calculator jumped between all these structures, which is the likely cause of any warning on its trajectory's energy.", "known_errors": ["Against 15 barriers of small molecules on Ru, Rh, Ir and NiAl, derived from measurements (three are those of functionals that match molecular beams, one of them RPBE), the mean absolute error was 0.41 eV (46% of the mean size) in rev-vdW-DF2, 0.50 (55%) in r²SCAN+rVV10, 0.35 (39%) in optB88-vdW and 0.16 (18%) in RPBE. On average rev-vdW-DF2 put the 7 from the gas 0.56 eV (77%) too low, the 5 splittings on the surface 0.29 eV (31%) too low and the 3 recombinations 0.28 eV (22%) too high. In rev-vdW-DF2, 29 differences between them of over 0.2 eV (0.87 on average) were 58% off, and 86% had the right sign. So rev-vdW-DF2 missed our pass mark (0.2 eV and 25%, with differences under 50% off and 85% right in sign). RPBE met it. Trends between faces are barely tested. No measured case had a halogen, a precursor or a large ligand, or was on Mo or a silicide.", "In all 26 whole reactions that were checked against tabulated enthalpies (of metal halides, carbonyls and RuO₄), all four methods put the way from the gaseous precursor to the film too far uphill, by a mean 1.6 to 1.9 eV a molecule (47% to 57% of the mean size). Their spread doesn't show this error, and how it's shared among the steps is unknown.", "A random 162 steps were searched again on PET-MAD alone, about three times as hard and from another seed. In rev-vdW-DF2 its top was over 0.1 eV lower (about 14% of a typical barrier) in 24, and that much higher in 11. Only 10 of the lower ones were converged saddles that lead to the products, and those were at most 0.5 eV lower.", "As a test of the program alone, VASP made r²SCAN+rVV10 single points on the same structures for 1099 steps of smaller fragments without spin. Its barriers differed from our DFT code's by a mean 0.004 eV (0.6% of their mean size), and by at most 0.03."], "outcome": "The top is a saddle that was converged on DFT's forces, with a negative curvature along its mode. DFT relaxations from its two sides gave the structures before and after it. Those could stop at 0.05 eV/Å, so either may be a shelf and no true minimum.", "top_above_the_reactants_eV": {"rev-vdW-DF2": 0.98, "r²SCAN+rVV10": 0.98, "optB88-vdW": 1.0, "RPBE": 1.06, "range": "0.08 eV, 8% of their mean size (0.02 eV without RPBE)"}, "reaction_energy_eV": {"rev-vdW-DF2": 0.29, "r²SCAN+rVV10": 0.31, "optB88-vdW": 0.42, "RPBE": 0.64, "range": "0.35 eV, 84% of their mean size (0.13 eV without RPBE)", "signs": "agree"}, "rates": {"about": "By transition-state theory, at kT/h over the highest in free energy of the top and the two sides, with no tunnelling, diffusion or count of equivalent paths. Where two fragments meet, a constant is per site, and is to be multiplied by both coverages. The adsorbate's atoms vibrate harmonically on a rigid slab, with imaginary modes and those under 50 cm⁻¹ raised to that, which understates the entropy of what is loosely bound.", "°C": [200, 300, 400], "forward": {"rev-vdW-DF2_zero_point_change_to_the_top_eV": -0.15, "rev-vdW-DF2_prefactor_over_the_top_at_300_°C_per_s": "4.3e+12", "log10_rate_constant_per_s": {"rev-vdW-DF2": [3.7, 5.3, 6.5], "r²SCAN+rVV10": [3.7, 5.3, 6.4], "optB88-vdW": [3.5, 5.1, 6.3], "RPBE": [2.8, 4.6, 5.8], "range": [0.9, 0.7, 0.7], "range_without_RPBE": [0.2, 0.2, 0.2]}}, "backward": {"rev-vdW-DF2_zero_point_change_to_the_top_eV": 0.01, "rev-vdW-DF2_prefactor_over_the_top_at_300_°C_per_s": "3.3e+13", "log10_rate_constant_per_s": {"rev-vdW-DF2": [6.0, 7.3, 8.3], "r²SCAN+rVV10": [6.2, 7.6, 8.5], "optB88-vdW": [7.1, 8.3, 9.1], "RPBE": [8.8, 9.7, 10.3], "range": [2.8, 2.4, 2.0], "range_without_RPBE": [1.1, 1.0, 0.8]}}}, "in_rev-vdW-DF2": {"apart": {"Ti(C6H6)*": "Ti to 3 Si and 2 Ti; C to 1 Ti", "Ti(cyclo[CCHCHCHCHCH])*": "Ti to 2 Si and 3 Ti; C to 1 Si and 2 Ti; C to 1 Ti (×2); H to 1 Ti", "H*": "H to 2 Ti"}, "along_the_path": {"before": {"eV_against_the_top_on_the_structures_mesh": -0.93, "parting_C2–H3_Å": 1.12, "bonded": "Ti to 3 Si and 2 Ti; C to 1 Ti"}, "top": {"eV_against_the_top_on_the_structures_mesh": 0.0, "parting_C2–H3_Å": 1.75, "bonded": "Ti to 3 Si and 2 Ti; C to 1 Ti; H to 1 Ti"}, "after": {"eV_against_the_top_on_the_structures_mesh": -0.27, "parting_C2–H3_Å": 2.58, "bonded": "Ti to 3 Si and 2 Ti; C to 1 Ti; H to 1 Si and 1 Ti"}}, "at_the_top": {"bonds_to_the_slab_Å": {"Ti1–Si(s)": [2.53, 2.57, 2.74], "Ti1–Ti(s)": [2.93, 3.14], "C2–Ti(s)": [2.13], "H3–Ti(s)": [1.8]}, "own_bonds_Å": {"Ti1–C2": 2.21, "Ti1–C4": 2.38, "C2–C4": 1.44, "Ti1–C6": 2.38, "C4–C6": 1.4, "Ti1–C8": 2.32, "C6–C8": 1.43, "Ti1–C10": 2.41, "C8–C10": 1.42, "Ti1–C12": 2.35, "C2–C12": 1.44, "C10–C12": 1.4}, "bader_charge_e": 0.2, "bader_charges_e": {"Ti1": 1.22, "C2": -0.43, "C4": -0.12, "C6": -0.12, "C8": -0.18, "C10": -0.1, "C12": -0.11}, "work_function_eV": {"clean": 4.38, "with_it": 3.89}, "d_band_centre_of_the_bonded_atoms_when_clean_eV": 0.95, "moment_of_the_cell_μB": 0.71, "largest_move_of_a_slab_atom_Å": 0.28, "wavenumbers_cm-1": "985i 67 94 107 150 167 212 307 311 347 403 459 590 595 642 685 738 811 834 888 918 943 978 987 1031 1118 1133 1235 1315 1378 1389 1428 1462 1524 3046 3066 3085 3089 3114", "structure_Å": "Ti1 0.00 0.00 1.52; C2 1.98 0.80 2.06; H3 3.36 1.54 1.27; C4 2.07 -0.54 2.57; H5 2.86 -1.21 2.21; C6 1.05 -1.07 3.38; H7 1.03 -2.13 3.61; C8 0.00 -0.22 3.84; H9 -0.82 -0.62 4.43; C10 0.11 1.18 3.62; H11 -0.65 1.85 4.03; C12 1.08 1.69 2.74; H13 1.08 2.75 2.50; Si(s) 0.86 -1.20 -0.59; Si(s) -1.91 0.09 -0.45; Si(s) -0.31 2.01 0.03; Ti(s) 2.33 0.85 -0.04; Ti(s) -1.32 -2.37 -0.06"}}, "run_times": ["a search for a fragment's poses with the learned potential PET-MAD (85 atoms): 526 s on 16 vCPUs (AMD EPYC).", "a search for a step's saddles with the learned potential PET-MAD (85 atoms): 682 s on 16 vCPUs (Intel Xeon).", "rev-vdW-DF2 search for a saddle and its ends in our DFT code, with the learned potential PET-MAD choosing the steps, 2 runs (85 atoms): 1,277 to 1,460 s each on 16 vCPUs (AMD EPYC, Intel Xeon).", "rev-vdW-DF2 relaxation of a slab in our DFT code (72 atoms): 31 s on 16 vCPUs (AMD EPYC).", "rev-vdW-DF2 single point on a slab in our DFT code, with a search for lower electronic states, 3 runs (72 to 85 atoms): 14 to 344 s each on 16 vCPUs (AMD EPYC, Intel Xeon).", "r²SCAN+rVV10 single point on a slab in our DFT code, with a search for lower electronic states, 2 runs (72 to 85 atoms): 104 to 495 s each on 16 vCPUs (AMD EPYC, Intel Xeon).", "optB88-vdW single point on a slab in our DFT code, with a search for lower electronic states, 2 runs (72 to 85 atoms): 31 to 257 s each on 16 vCPUs (AMD EPYC, Intel Xeon).", "RPBE single point on a slab in our DFT code, with a search for lower electronic states, 2 runs (72 to 85 atoms): 40 to 286 s each on 16 vCPUs (Intel Xeon).", "searches for saddles and their ends with a learned potential, and not DFT (85 atoms): 23 s on one shared H100.", "rev-vdW-DF2 force constants of an adsorbate by finite differences in our DFT code, 3 runs (85 atoms): 404 to 1,527 s each on 16 vCPUs (AMD EPYC, Intel Xeon)."]}